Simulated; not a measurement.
{"formula": "YOF", "space_group": "P4/nmm", "property": "refractive index and optical absorption", "method": {"name": "r²SCAN by independent particles, moved to HSE06's gap, without excitons, local fields, phonons or spin–orbit coupling", "program": "dft", "known_error": "In our tests on 54 crystals with direct gaps over 1.2 eV, it missed the refractive index measured below the gap by 3% on average, while Abbe numbers were about a quarter too high, and absorption near the edge was often only half the measured."}, "notes": ["The onsets share the error of HSE06's gap. In our tests on 19 crystals other than halides to which it gave over 6 eV, HSE06 missed the measured gap, mostly an edge of absorption, by 0.65 eV on average, and was usually too narrow.", "The remaining notes are on the crystal's structure and ground state.", "A crystal with this formula and space group has been made, but this one began from another, predicted structure, and needn't have the same arrangement of atoms.", "The gap in r²SCAN is typically 20 to 30% too narrow, by our tests."], "structure": {"origin_choice": 2, "cell": {"a": 3.866, "c": 5.495}, "sites": [["Y", "2c", 0.25, 0.25, 0.1971], ["O", "2a", 0.75, 0.25, 0], ["F", "2c", 0.25, 0.25, 0.5988]], "relaxed_in": "r²SCAN", "starting_structure": "a guess, made by putting other elements into a known structure and scaling its cell"}, "values": {"refractive_index_at_long_wavelengths": 1.76, "electronic_permittivity": 3.1, "refractive_index_at_589_nm": 1.78, "refractive_index_at_589_nm_by_polarisation": {"across c": 1.79, "along c": 1.75}, "birefringence_at_long_wavelengths": 0.036, "birefringence_at_589_nm": 0.04, "abbe_number": 58, "onset_of_direct_absorption_at_1_per_μm_eV": 6.74, "onset_above_band_gap_eV": 0.29, "onset_of_direct_absorption_at_10_per_μm_eV": 7.66, "direct_absorption_at_589_nm_per_μm": 0, "efficiency_of_an_ideal_solar_cell_0.5_μm_thick_by_direct_absorption_percent": 0.0}, "measured": ["Measured: refractive index 1.682 (tetragonal, at 589 nm, least principal value).", "Measured: refractive index 1.728 (tetragonal, at 589 nm, middle principal value)."], "ground_state": {"method": "r²SCAN", "program": "dft", "energy_above_hull_meV_per_atom": 114, "magnetic_order": "none"}, "notes_on_the_results": {"notes": ["Every transition is moved up by 1.00 eV, which makes the least direct gap 6.70 eV, as in HSE06. The band gap in HSE06 is 6.45 eV, and without phonons nothing is absorbed between the two.", "The transition across r²SCAN's least direct gap, at Γ, is allowed: its Kane energy 2|p|²/m is 2.13 eV, as a mean over polarisations (3.2 across c and 0.00 along c). That is summed over the 2 transitions within about 0.03 eV of the lowest.", "Some polarisation reaches 1 per μm at 6.72 eV, and at 7.62 eV all of them do, a spread of 0.89 eV. By axis, it is first reached at 6.72 eV across c and 7.62 eV along c.", "Up to 14 eV, the mean ε₂, smoothed, has peaks of 2.9 at 8.2 eV, 6.2 at 10.3 eV and 7.0 at 11.2 eV.", "The remaining notes are on the crystal's structure and ground state.", "The crystal lies 114 meV per atom above another structure of this formula, a measured one (COD 2106385) in space group R-3m."]}, "run_times": {"this_property": ["HSE06 single point with band energies (6 atoms, 64 k-points, bands at 1 k-point): 5 s on 16 vCPUs (AMD EPYC).", "r²SCAN single point with independent-particle optics, 2 runs (6 atoms, 245 k-points): 4 s (1 k-point for the optics, 23 empty bands) and 70 s (30 empty bands) on 4 vCPUs.", "Together these used 6.3 vCPU-minutes."]}}